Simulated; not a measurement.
{"formula": "Li8SnO6", "space_group": "R-3", "property": "Mössbauer parameters", "of": {"nucleus": "119Sn"}, "method": {"name": "r²SCAN", "program": "dft", "known_error": "In our tests its isomer shifts missed 27 measured ones by 0.12 mm/s on average, and its splittings were typically a quarter off, and too large for tin(II)."}, "notes": ["The parameters are for atoms at rest. Velocities are for the γ ray of 23.87 keV. The splitting has the sign of eQVzz, for the excited level's tabulated quadrupole moment Q of −132 mb (Stone, IAEA, INDC(NDS)-0833, 2021).", "The isomer shift is against CaSnO₃ or SnO₂, from the density at the nucleus by a straight line that is fitted to the measured shifts of 27 sites. How well it ranks similar crystals hasn't been tested.", "Spin–orbit coupling is left out, which can move the gradients at and beside Sn. In our tests it moved some heavy elements' by next to nothing, and Bi's in Bi₂Se₃ by over half.", "The remaining notes are on the crystal's structure and ground state.", "The gap in r²SCAN is typically 20 to 30% too narrow, by our tests."], "values": {"sites": {"Sn": {"isomer_shift_mm_per_s": 0.18, "quadrupole_splitting_mm_per_s": 0.12, "Vzz_1e21_V_per_m2": -1.5, "asymmetry": 0, "Vzz_axis": "along c"}}}, "structure": {"cell": {"a": 5.44, "c": 15.24}, "sites": [["Li", "6c", 0, 0, 0.3449], ["Li", "18f", -0.0195, 0.3552, 0.1205], ["Sn", "3a", 0, 0, 0], ["O", "18f", -0.0125, 0.3039, 0.9188]], "relaxed_in": "r²SCAN", "starting_structure": "a measured one from the Crystallography Open Database"}, "ground_state": {"method": "r²SCAN", "program": "dft", "energy_above_hull_meV_per_atom": 0, "magnetic_order": "none"}, "notes_on_the_results": {"notes": ["By Löwdin's projections, Sn's valence shell holds 0.84 s and 1.62 p electrons, of which the p orbital along the axis of Vzz holds 0.54 electrons, and the two across it 0.54 each on average. These counts move charge from anions to cations, so they compare only between sites with like neighbours, and to about 0.03 electron. In our tests an imbalance of under 0.2 electron followed the gradient poorly. In a few test crystals an s electron was worth about +3.6 mm/s of shift, and a p electron −0.4."]}, "run_times": {"this_property": ["r²SCAN single point with electric field gradients (15 atoms, 7×7×7 k-mesh): 9 s on 4 vCPUs (AMD EPYC).", "r²SCAN single point (15 atoms, 7×7×7 k-mesh): 10 s on 4 vCPUs (AMD EPYC).", "Together these used 76 vCPU-seconds."]}}